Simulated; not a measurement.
{"formula": "CdSnSbP", "space_group": "Cc", "property": "point defect", "of": {"defect": "Cd vacancy"}, "method": {"name": "r²SCAN+rVV10 supercell at one k-point, searched from several starting structures in PBEsol, corrected for its size, and set against HSE06's band edges", "program": "VASP 6.6.1, with our DFT code for the band edges and the permittivity, and pydefect 0.10.1 for the correction", "known_error": "This sort of defect wasn't checked systematically, but donors' levels deeper than 0.1 eV were 0.4 eV from measured ones on average, and anion vacancies' 0.6 eV; formation energies were 0.5 eV off for Schottky and Frenkel pairs, nearly all in halides, and a like calculation of neutral oxygen vacancies was 0.8 eV off."}, "notes": ["At a charge of 0 or above, the vacancy's holes can bond the anions around it in many ways. So further starting structures brought those anions together, or moved one towards the empty site. The most promising new structures, if any, were also relaxed in r²SCAN+rVV10, and count where it finds them clearly lower. A still lower one isn't ruled out."], "caution": "Some of these results are doubtful; see the notes after them.", "values": {"host_band_gap_eV": 0.59, "stable_charges": [0, -2], "further_charges_may_be_stable": true, "transition_levels": [{"charges": "0/-2", "above_valence_band_eV": 0.23, "below_conduction_band_eV": 0.36}], "formation_energy_with_fermi_level_at_valence_band_top_eV": {"+2": 2.22, "+1": 1.92, "0": 1.83, "-1": 2.16, "-2": 2.29}, "formation_energy_with_fermi_level_in_mid_gap_eV": 1.7, "growth_for_these_energies": {"favours_the_defect": "most", "chemical_potentials_from_elements_at_0_K_eV": {"Cd": -0.2}, "in_equilibrium_with": ["the phases into which the crystal would decompose, in its place", "elemental Sb", "solid CdSnSb₂ from the Materials Project", "solid SnSb from the Materials Project"]}, "opposite_growth": {"chemical_potentials_from_elements_at_0_K_eV": {"Cd": -0.11}, "in_equilibrium_with": ["the phases into which the crystal would decompose, in its place", "elemental Sn", "solid CdSnSb₂ from the Materials Project", "solid CdSb from the Materials Project"], "adds_to_formation_energy_eV": 0.08}, "capture_of_a_carrier": {"charge_before": -1, "captures": "hole", "zero_phonon_line_eV": 0.33, "relaxation_energy_eV": 0.16, "mean_phonon_energy_meV": null, "huang_rhys_factor": null, "classical_barrier_to_nonradiative_capture_eV": null, "emission_peak_if_radiative_eV": null, "emission_width_at_300_K_eV": null}}, "structure": {"cell": {"a": 8.801, "b": 8.81, "c": 7.432, "beta": 125.24}, "sites": [["Cd", "4a", 0, 0.1485, 0], ["Sn", "4a", 0.0355, 0.3877, 0.5012], ["Sb", "4a", 0.1457, 0.121, 0.7504], ["P", "4a", 0.1446, 0.3806, 0.251]], "relaxed_in": "r²SCAN+rVV10", "starting_structure": "a calculated one from the Open Quantum Materials Database"}, "ground_state": {"method": "r²SCAN+rVV10", "program": "our DFT code", "energy_above_hull_meV_per_atom": 20, "magnetic_order": "none"}, "notes_on_the_results": {"notes": ["Charges from +2 to −2 were calculated, in a supercell of 48 atoms whose images lie 11.5 Å apart. There, at one mean-value k-point, away from Γ, VASP relaxed 29 defect structures with PBEsol, and then, with r²SCAN+rVV10, the best at each charge that the defect held. A relaxation stops, often at its first step in the second functional, once it is predicted to gain under 4 meV more in the first or 8 meV in the second, and that gain is counted. One that runs out of steps may have up to 50 meV left. The size correction (after Kumagai and Oba) uses a static permittivity of 13.7 to 14.7 by axis, from our DFT code's perturbation theory with r²SCAN. That functional gives this crystal a direct gap of only 0.31 eV, so the permittivity is a rough one, from a coarse k-mesh that avoids the points of high symmetry.", "Aligned by the mean electrostatic potential, HSE06's valence-band top lies 0.17 eV below r²SCAN+rVV10's, and its conduction-band bottom 0.14 eV above r²SCAN+rVV10's, whose gap is 0.29 eV with the supercell's settings. These values leave out spin–orbit coupling, which narrows the ground state's gap by 0.07 eV. Unless it is said below, a deep level stays put while those edges move, so its depth changes by that edge's shift.", "The level (0/−2) takes more than one electron at once, but there the charge −1 lies 0.10 eV higher, so near that a negative U isn't shown. No positive state was found to be stable in the gap (though the crossing (+1/0) lies only 0.09 eV inside the valence band).", "At a charge of −2, its 2 nearest P (at first 2.56 Å away) move about 0.25 Å inwards, and its 2 nearest Sb (at first 2.82 Å away) move by 0.4 to 0.6 Å inwards. At a charge of 0, one Sb atom nearby moves 2.4 Å, into the empty site, and then has 2 P at 2.63 Å and 1 Sb at 2.89 Å.", "These energies put the crystal 20 meV per atom above its competing phases of other formulas, which is within the functional's error, so it is taken as level with them, which narrows the chemical potentials' range or fixes them.", "At a charge of −1 the defect can capture a hole from the valence-band top, which frees 0.33 eV. The atoms then rearrange, by 23.3 amu^½ Å in mass-weighted distance, and give 0.16 eV to phonons, so the emission peaks at 0.17 eV. An atom moves by 1.5 Å or more, so that distance is too long if a like site lies nearer. By the forces that set off that motion, the phonons' mean energy is 10 meV, and so the Huang–Rhys factor is 16. That makes the band 0.09 eV wide at half its height in the cold, and 0.21 eV at 300 K. The two states' parabolas cross 0.05 eV up, which is the classical barrier to capture without light. Any error in HSE06's gap passes into these energies. This capture is at the level (0/−1), 0.33 eV above the valence-band top and 0.26 eV below the conduction-band bottom. That isn't among the levels above, since the state at a charge of −1 misses being stable by 0.10 eV where it comes nearest. In that state, with one unpaired electron, its 2 nearest P (at first 2.56 Å away) move about 0.25 Å inwards, and its 2 nearest Sb (at first 2.82 Å away) move by 0.4 to 0.6 Å inwards, and two Sb have formed a bond of 3.31 Å. One pair of parabolas doesn't describe so long a move, so the phonons' energy, the Huang–Rhys factor and the barrier can't be trusted. By these energies so much of what the capture frees goes to phonons that it would hardly give light, so its peak and width are only for information. In our tests in GaN, this method's emission peaks were 0.15 to 0.9 eV too low.", "At a charge of +2 and +1, where it isn't stable, the last carriers may be the band's own, which only so small a cell holds near the defect. At a charge of 0 it has in effect become Sb on Cd's site beside a vacancy of Sb. No barrier to that change was calculated, so a plain vacancy may persist, with other levels. Only the nearest neighbours are listed, so longer bonds may be left out.", "The remaining notes are on the crystal's structure and ground state.", "In r²SCAN+rVV10, a gap as narrow as this crystal's is often half the real one, or less."]}, "run_times": {"this_property": ["Our DFT code, r²SCAN single point, 2 runs (8 atoms): 9 s (36 k-points) and 16 s (180 k-points) on 4 vCPUs (Intel Xeon 6975P-C).", "Our DFT code, r²SCAN single point with band energies, 5 runs (8 atoms): from 8 s (100 k-points, bands at 1 k-point) to 52 s (100 k-points, bands at 177 k-points) on 4 vCPUs, summing to 1.8 min.", "Our DFT code, HSE06 single point with band energies (8 atoms, 75 k-points, bands at 4 k-points): 2.3 min on 16 vCPUs (AMD EPYC).", "Our DFT code, r²SCAN DFPT permittivity and Born charges with their ground state (8 atoms, 32 k-points): 2.9 min on 4 vCPUs (AMD EPYC 9R45).", "Our DFT code, r²SCAN DFPT Γ-point phonons with their ground state (8 atoms, 32 k-points): 21 min on 4 vCPUs (AMD EPYC 9R45).", "pydefect, finite-size charge corrections, 22 runs: 2 to 3 s each on 4 vCPUs, summing to 54 s.", "Its runs, timed or not, include those on the perfect crystal, and any on an element, but not those behind its hull of competing phases."]}}